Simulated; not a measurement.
{"formula": "CaHAsO4", "space_group": "P2/c", "property": "spin–orbit splittings at the band edges", "method": {"name": "r²SCAN with spin–orbit coupling", "program": "dft", "known_error": "In our tests on 11 semiconductors with no atom heavier than tellurium, r²SCAN's split-off energies were typically 5% under the measured ones (in Carrier and Wei, arXiv:cond-mat/0403409), while its gaps are usually too narrow, and its spin splittings have had only one test against measurement (Sakano et al., arXiv:1205.3005)."}, "notes": ["The bands, and so the gap, were made self-consistent with spin–orbit coupling, with no atom moved.", "The crystal has an inversion, which with time reversal keeps every level twofold, so no band's spins are split.", "Coordinates of k are in the reciprocal axes of the conventional cell.", "The remaining notes are on the crystal's structure and ground state.", "The gap in r²SCAN is typically 20 to 30% too narrow, by our tests."], "structure": {"cell": {"a": 4.756, "b": 6.424, "c": 5.428, "beta": 90.34}, "sites": [["Ca", "2e", 0, 0.2066, 0.25], ["H", "2b", 0.5, 0.5, 0], ["As", "2f", 0.5, 0.7919, 0.25], ["O", "4g", 0.2522, 0.0828, 0.9077], ["O", "4g", 0.3244, 0.3718, 0.5485]], "relaxed_in": "r²SCAN", "starting_structure": "a calculated one from the Open Quantum Materials Database"}, "values": {"r²SCAN_gap_without_the_coupling_eV": 4.39, "r²SCAN_gap_with_the_coupling_eV": 4.39, "valence_top_at": "zone-boundary point k = (0, 0.5, 0)", "conduction_bottom_at": "Γ", "valence_spin_splitting_meV": 0, "valence_spin_splitting_coefficient_α_eV_Å": 0, "conduction_spin_splitting_meV": 0, "conduction_spin_splitting_coefficient_α_eV_Å": 0}, "ground_state": {"method": "r²SCAN", "program": "dft", "energy_above_hull_meV_per_atom": 36, "magnetic_order": "none"}, "notes_on_the_results": {"notes": ["Without the coupling, neither edge is a threefold level that lies clear of the other bands, so no split-off energy is given."]}, "run_times": {"this_property": ["r²SCAN+SOC single point with band energies (14 atoms, 60 k-points, with a search for the band edges over many further k-points): 27 s on 16 vCPUs (Intel Xeon)."]}}